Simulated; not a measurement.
{"film": "amorphous InGaZnO₄ (cooled at 3 K/ps)", "defect": "one added F", "series": "Added F atoms in amorphous InGaZnO₄ (cooled at 3 K/ps), from site to site", "method": "Plane-wave PAW DFT in our DFT code, at the one k-point (¼, ¼, ¼) and at the film's own fixed lattice. r²SCAN found the structures, with the middle of a smooth cutoff at 330 eV in the searches and then at 540 eV. HSE06, DD-PBE0 and HISS are single points at those structures, at 510 eV. DD-PBE0 has 1/ε∞ = 0.275 of exact exchange, by the film's calculated ε∞, and HISS is a double range-separated hybrid. An even number of electrons was relaxed without spin, and then tested for a lower magnetic state in r²SCAN, but not in the hybrids. \"HSE06, relaxed\" is no single point, but has each structure converged again in HSE06. At each charge DFT relaxed starting structures about the site. Where a first round of those gave a form of the wanted sort, with an even number of electrons, a learned potential proposed more. The lowest form of that sort was taken, which needn't be the lowest in the cell. Where hops were searched, it then settled, step by step, into any lower minimum that it reaches with its charge kept, either over less than 0.2 eV or, if that minimum is no hop away, by a way no higher than its lowest hop. The film wasn't annealed about it. Only the ion F⁻ was searched, between the film's atoms or in the place of an O that it pushes out. The first starts lay within about 3.5 Å of the chosen O, and were followed wherever they relaxed to. A formation energy has the Fermi level at the same method's conduction edge, counts F from ½F₂ at rest, and has Kumagai and Oba's correction for a charge's images. The edges are from a 2×2×2 mesh through Γ. Electrons that spread over more than a quarter of the atoms are the band's, and give no value. Atoms' charges and spins, lengths and harmonic wavenumbers are r²SCAN's, the last with all but the defect's own atoms held. A free energy adds the ideal gases, those atoms' modes and an O₂'s spin states, less the chosen O's three modes for each O of the film that those atoms include or replace, and no other change in the film's vibrations or edges. To see whether the glass itself had relaxed, each of r²SCAN's forms was undone and relaxed, which can miss a gain. A form one hop away wasn't, and may include one. It's the end of a hop that was recorded, and others may end lower. In, Ga and Zn count as bonded to O, F or N within 2.65, 2.35 and 2.5 Å, and to Cl within 0.35 more. Two anions are bonded within 2.1 Å, or 2.3 with Cl. A metal's count of O leaves out an added O₂. Its bond to O is broken or made if it passes that length by 0.15 Å on both sides. Coordinates are in Å from the middle of the defect's anions, or from the O that has most of a lone hole, as are a form's distances to the chosen site and to other forms. The film's change leaves out any atom that is added or taken out, with its bonds.", "film's_making": "The film is modelled by 8 cubic, periodic and stoichiometric cells of 168 atoms, with no surface and no hydrogen of their own. A learned potential cooled each from a melt, at 3 K/ps from 1,900 to 700 K, at no pressure. r²SCAN relaxed the cells to zero pressure, though a cube keeps a shear stress of about 1 GPa, and aged them: it put a vacancy (neutral, and +2) or a proton at each O, or a hydride beside each metal atom, relaxed, undid that and relaxed again, and kept any form that was over 0.04 eV lower with no O–O or metal–metal bond. A wider search can still find lower ones. A sputtered or ALD film isn't made so, and its structure may differ.", "known_errors": "At 30 sites of ten such defects in three compositions, r²SCAN's search was repeated with up to twice the starts and other random shakes. Of their 55 forms, 51 kept their energy within 0.05 eV. The other four differed by 0.3 to 0.5 eV (20 to 35% of r²SCAN's mean gap), two each way, so a search can miss a lower form. In cells four times as large, relaxed again in r²SCAN at the lower cutoff and with no new search, 55 formation energies moved by 0.13 eV, and 39 levels by 0.12 (root mean squares; both about 9% of that gap). Those of charged added O, of two holes and of two trapped electrons moved by up to 0.5. At the same structures, 16 r²SCAN levels differed in VASP by 0.04 eV, and 47 formation energies by 0.08 (root mean squares; 3 and 6% of that gap).", "lab_check": "No energy or level of this defect in an amorphous film was compared with a measurement, so those and their trends with composition are unchecked. In crystals, the enthalpies of making ZnF₂ and GaF₃ from their metals' oxides and F₂, with O₂ given off, were compared with measured ones, at 298 K and with r²SCAN's harmonic modes. HSE06's were 2.5% off (0.05 eV for each F; a root mean square), within our bar of 0.2 eV, r²SCAN's and DD-PBE0's 3%, and HISS's 6%. HSE06's gap of amorphous InGaZnO₄ is 21% under measured ones, and DD-PBE0's and HISS's are 8 to 9% over.", "cell": {"atoms": "In24 Ga24 Zn24 O96", "side_Å": 12.8, "film's_density_g/cm³": 5.88}, "site": "cell 8, site 93, an O that was chosen at random, apart from its cell's others", "cell's_gap_eV": {"r²SCAN": 1.43, "HSE06": 2.55, "DD-PBE0": 3.5, "HISS": 3.5, "HSE06, relaxed": 2.6}, "calculated_static_permittivity_in_the_correction": 12.8, "charges": [{"charge": "−1", "starting_structures": "45", "it_is": "a fluoride ion", "its_anions": [{"atom": "F", "its_metals_(and_how_many_O_each_has)": "Zn at 2.04 Å (4 O), In at 2.23 Å (4 O), Zn at 2.30 Å (4 O), In at 2.43 Å (6 O)", "Bader_charge_e": -0.82}], "from_the_chosen_site_Å": 5.38, "film's_change": {"furthest_move": "O by 1.10 Å", "move_over_0.5_Å": "5 O, 2 In and 1 Zn", "bonds_broken": "3 In–O and 1 Zn–O", "bonds_made": "5 In–O"}, "atoms_within_3.5_Å_xyz": "F 0.00 0.00 0.00; Zn 1.89 -0.44 -0.63; In -1.94 -0.05 1.11; Zn -0.81 -1.81 -1.17; In 0.29 2.41 0.01; O 1.60 1.42 -1.42; O -2.38 -0.62 -0.95; O -0.69 -1.24 2.24; O -1.44 1.87 1.24; O 1.11 -2.24 -1.20; O 2.24 -1.25 1.22; O -1.20 2.17 -1.63; Ga 1.05 -0.90 2.68; O 2.04 2.07 1.41; Ga -2.58 0.96 -1.96; Zn 0.41 1.27 -3.13", "its_own_atoms'_wavenumbers_cm⁻¹": [415, 254, 193], "formation_energy_eV": {"r²SCAN": -3.12, "HSE06": -3.13, "DD-PBE0": -3.6, "HISS": -3.92, "HSE06, relaxed": -3.15}, "of_which_the_images'_correction_in_r²SCAN_eV": 0.04, "to_add_for_a_free_energy_eV": {"against": "1 bar of F₂"}}], "notes": ["At charge −1, this is the form into which it settled while its hops were searched, 0.17 eV under the first search's lowest in r²SCAN.", "At charge −1, the film doesn't go back once the defect is undone, but in r²SCAN stays 0.09 eV over where it began."], "note_on_the_runs": "A run of rough relaxations has up to four, with the time of all and the steps of the longest.", "run_times": ["rough r²SCAN relaxations of a search, in our DFT code, 15 runs (168 to 169 atoms): 79 to 1,501 s each on 4 vCPUs (AMD EPYC, Intel Xeon).", "relaxations with a learned potential, and not DFT (169 atoms): 8 s on one shared H100.", "r²SCAN relaxation and single point, in our DFT code, 5 runs (168 to 169 atoms): 185 to 500 s each on 8 vCPUs (AMD EPYC, Intel Xeon).", "single points in HSE06, DD-PBE0, HISS, with the search for lower states, in our DFT code (169 atoms): 48 s on one H100.", "HSE06 relaxation and single point, in our DFT code (169 atoms): 24 s on one H100.", "r²SCAN force constants by finite differences, in our DFT code, 3 runs (168 to 169 atoms): 172 to 321 s each on 8 vCPUs (AMD EPYC, Intel Xeon).", "the molecule F₂ in each method, with its modes, in our DFT code (2 atoms): 213 s on 8 vCPUs (Intel Xeon).", "single points in HSE06, DD-PBE0, HISS, with the search for lower states, in our DFT code (169 atoms): 655 s on 16 vCPUs (AMD EPYC).", "HSE06 relaxation and single point, in our DFT code (169 atoms): 1,290 s on 16 vCPUs (AMD EPYC).", "rough r²SCAN relaxations of a search, in our DFT code (168 atoms): 69 s on 8 vCPUs (AMD EPYC).", "single points in HSE06, DD-PBE0, HISS, with the search for lower states, in our DFT code (168 atoms): 41 s on one H200.", "HSE06 relaxation and single point, in our DFT code (168 atoms): 24 s on one H200.", "single points in r²SCAN, HSE06, DD-PBE0, HISS, with the search for lower states, in our DFT code (168 atoms): 112 s on one H200.", "single points in HSE06, with the search for lower states, in our DFT code (168 atoms): 37 s on one H200."]}